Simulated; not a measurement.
{"formula": "Rb4OSe", "space_group": "Fddd", "property": "refractive index and optical absorption", "method": {"name": "r²SCAN+rVV10 by independent particles, moved to HSE06's gap, without excitons, local fields, phonons or spin–orbit coupling", "program": "dft", "known_error": "In our tests on 54 crystals with direct gaps over 1.2 eV, it missed the refractive index measured below the gap by 3% on average, while Abbe numbers were about a quarter too high, and absorption near the edge was often only half the measured."}, "notes": ["The onsets share the error of HSE06's gap. In our tests on 150 semiconductors to which it gave 1 to 4 eV, HSE06 missed the measured gap by 0.3 eV on average, and was up to about 1 eV too narrow in ionic ones.", "The remaining notes are on the crystal's structure and ground state.", "The gap in r²SCAN+rVV10 is typically 20 to 30% too narrow, by our tests."], "values": {"refractive_index_at_long_wavelengths": 1.81, "electronic_permittivity": 3.26, "refractive_index_at_589_nm": 1.89, "refractive_index_at_589_nm_by_polarisation": {"along a": 1.91, "along b": 1.88, "along c": 1.9}, "birefringence_at_long_wavelengths": 0.02, "birefringence_at_589_nm": 0.033, "abbe_number": null, "onset_of_direct_absorption_at_1_per_μm_eV": 2.83, "onset_above_band_gap_eV": 0.43, "onset_of_direct_absorption_at_10_per_μm_eV": 3.69, "direct_absorption_at_589_nm_per_μm": 0, "efficiency_of_an_ideal_solar_cell_0.5_μm_thick_by_direct_absorption_percent": 7.8}, "structure": {"origin_choice": 2, "cell": {"a": 9.954, "b": 11.358, "c": 14.289}, "sites": [["Rb", "32h", 0.088, 0.3746, 0.501], ["O", "8a", 0.125, 0.125, 0.125], ["Se", "8b", 0.125, 0.125, 0.625]], "relaxed_in": "r²SCAN+rVV10", "starting_structure": "a calculated one from the Alexandria database"}, "ground_state": {"method": "r²SCAN+rVV10", "program": "dft", "energy_above_hull_meV_per_atom": 74, "magnetic_order": "none"}, "notes_on_the_results": {"notes": ["Every transition is moved up by 0.85 eV, which makes the least direct gap 2.40 eV, as in HSE06. That is also its band gap.", "The transition across r²SCAN+rVV10's least direct gap, at Γ, is forbidden or nearly so: its Kane energy 2|p|²/m is under 0.01 eV. The first transition at that point whose mean Kane energy is 1 eV or more lies 0.81 eV higher.", "Direct absorption that is under 1 per μm, but can still matter in a thick piece, begins at the least direct gap of 2.40 eV.", "Some polarisation reaches 1 per μm at 2.55 eV, and at 2.98 eV all of them do, a spread of 0.43 eV. By axis, it is first reached at 2.55 eV along a, 2.95 eV along b and 2.98 eV along c.", "Up to 9 eV, the mean ε₂, smoothed by 0.1 eV, has peaks of 4.4 at 4.7 eV and 3.7 at 6.6 eV.", "The mean index rises by 0.0982 from 656 to 486 nm, for an Abbe number of 9.1, which doesn't count, since the crystal absorbs at or near those wavelengths.", "Sunlight (AM1.5G) offers 7.6 mA/cm² above the band gap of 2.40 eV, of which a film 500 nm thick on a mirror, with no reflection at its front, absorbs 4.1. With only the radiative loss of a perfect absorber with that gap, a film's efficiency would be 7.8%."]}, "run_times": {"this_property": ["HSE06 single point with band energies (12 atoms, 3×3×3 k-mesh, bands at 5 k-points): 39 s on 16 vCPUs (Intel Xeon).", "r²SCAN+rVV10 single point with independent-particle optics (12 atoms, 45 k-points, 128 bands, k·p interpolation between the k-points): 81 s on 4 vCPUs (Intel Xeon).", "r²SCAN+rVV10 single point with independent-particle optics (12 atoms, 45 k-points, 1 k-point for the optics, 25 empty bands): 42 s on 4 vCPUs (Intel Xeon).", "Together these used 19 vCPU-minutes."]}}